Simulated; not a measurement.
{"formula": "Rb3Tl2I5", "space_group": "C2/m", "property": "point defect", "of": {"defect": "Tl vacancy"}, "method": {"name": "HSE06 supercell at one k-point, with the atoms held where r²SCAN+rVV10 left them after a search in PBEsol, and corrected for its size", "program": "VASP 6.6.1, with our DFT code for the band gap and the permittivities, and pydefect 0.10.1 for the correction", "known_error": "This sort of defect wasn't checked systematically, but donors' levels deeper than 0.1 eV were 0.3 eV from measured ones on average, and anion vacancies' 0.5 eV; it binds localised holes less deeply than our study in r²SCAN, by up to 2 eV in the widest gaps."}, "notes": ["Charges from +1 to −1 were calculated, in a supercell of 50 atoms whose images lie 12.4 Å apart. There, at one mean-value k-point, away from Γ, VASP relaxed eight defect structures with PBEsol, and then, with r²SCAN+rVV10, the best at each charge that the defect held. A relaxation stops, often at its first step in the second functional, once it is predicted to gain under 4 meV more in the first or 8 meV in the second, and that gain is counted. One that runs out of steps may have up to 50 meV left. The size correction (after Kumagai and Oba) uses a static permittivity of 6.9 to 8.9 by axis.", "In such a compound of Tl, HSE06's gap may be too wide as well as too narrow, and the levels' depths err with it.", "The remaining notes are on the crystal's structure and ground state.", "Without spin–orbit coupling, the gap in r²SCAN+rVV10 of a halide of Tl or Pb is typically about 10% too narrow.", "With spin–orbit coupling a gap in r²SCAN+rVV10 is usually too narrow, so it needn't be nearer the real one than the gap without."], "caution": "Some of these results are doubtful; see the notes after them.", "structure": {"cell": {"a": 16.777, "b": 5.072, "c": 12.377, "beta": 119.38}, "sites": [["Rb", "2a", 0, 0, 0], ["Rb", "4i", 0.2038, 0, 0.7958], ["Tl", "4i", 0.4021, 0, 0.5961], ["I", "2c", 0, 0, 0.5], ["I", "4i", 0.1962, 0, 0.3111], ["I", "4i", 0.402, 0, 0.1075]], "relaxed_in": "r²SCAN+rVV10", "starting_structure": "a calculated one from the Alexandria database"}, "values": {"host_band_gap_eV": 3.81, "stable_charges": [0, -1], "further_charges_may_be_stable": true, "transition_levels": [{"charges": "0/-1", "above_valence_band_eV": null, "below_conduction_band_eV": null}]}, "ground_state": {"method": "r²SCAN+rVV10", "program": "our DFT code", "energy_above_hull_meV_per_atom": 13, "magnetic_order": "none"}, "notes_on_the_results": {"notes": ["VASP then ran HSE06 on two of the defect's structures and on the perfect cell, with the atoms held. Those are the states that were stable in r²SCAN or might become so, and the hybrid hasn't tested any other charge. The valence-band top is the perfect cell's highest level, moved by r²SCAN's step from its k-point to the true top, and the gap of 3.8 eV is HSE06's by our DFT code. These values leave out spin–orbit coupling, which narrows the ground state's gap by 0.44 eV.", "As the Fermi level rises through the gap, the defect's charge goes from 0 to −1. (0/−1) isn't settled: at a charge of 0, the study in r²SCAN, with self-interaction taken out, traps its hole, and the hybrid binds it less than that study does, and by under 0.6 eV if at all, on a structure from that study. It isn't known whether the defect can turn positive.", "Counting from the valence-band top, the study from r²SCAN+rVV10's energies, in the same gap, has (0/−1) at 0.85 eV. That study's energy at a charge of 0 isn't plain r²SCAN's, whose self-interaction tends to spread a carrier. The trapped hole's energy is taken from its orbital, as calculated in the same structure without that carrier.", "At a charge of −1, its 6 nearest I (at first 3.52 Å away) move about 0.15 Å outwards.", "With self-interaction taken out, the study in r²SCAN traps a hole 0.85 eV from the valence-band top, at a charge of 0. Methods can differ by half an eV or more on such a carrier, even on one structure.", "These further numbers aren't settled. A state at a charge of 0 isn't counted, since a carrier is bound less than in r²SCAN with its self-interaction taken out. If it is counted, then by HSE06's own states, at 0 and −1, (0/−1) lies 0.44 eV above the valence-band top. The energy of so spread a hole depends on the cell. At its one k-point, the perfect crystal's highest filled level lies 0.02 eV below the valence-band top, and the hole gains up to 0.06 eV by exchange with itself.", "No starting structure put a second hole into the first one's distortion, so a state with two may lie lower than any here, which would deepen its level or add one."]}, "run_times": {"this_property": ["Our DFT code, r²SCAN single point, 2 runs (10 atoms): 10 s (20 k-points) and 22 s (108 k-points) on 4 vCPUs (Intel Xeon).", "Our DFT code, r²SCAN single point with band energies (10 atoms, 20 k-points, bands at 62 k-points): 12 s on 16 vCPUs (Intel Xeon).", "Our DFT code, r²SCAN single point with band energies, 2 runs (10 atoms): 16 s (54 k-points, bands at 4 k-points) and 44 s (20 k-points, bands at 44 k-points) on 4 vCPUs (Intel Xeon).", "Our DFT code, HSE06 single point with band energies (10 atoms, 16 k-points, bands at 4 k-points): 77 s on 16 vCPUs (AMD EPYC).", "Our DFT code, r²SCAN DFPT Γ-point phonons, permittivity and Born charges with their ground state (10 atoms, 20 k-points, further k-points of its own for the field's response): 71 s on 16 vCPUs (Intel Xeon).", "pydefect, finite-size charge corrections, 17 runs: 1 to 6 s each on 4 vCPUs, summing to 54 s.", "Its runs, timed or not, include those on the perfect crystal, and the semilocal search for the defect's structures."]}}